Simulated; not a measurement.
{"formula": "Fe2O(PO4)", "space_group": "C2/c", "property": "effective masses", "method": {"name": "r²SCAN+U without spin–orbit coupling or phonons, as the bare bands' conductivity masses, averaged over each edge's carriers at 300 K", "program": "The DFT code and BoltzTraP2 26.3.1", "known_error": "We have no test on magnets, whose masses depend strongly on the functional and the U."}, "notes": ["A carrier's mass is the harmonic mean over directions.", "The distance to the next band is the least at one k-point, among the states within 0.1 eV of the edge.", "The moments are held in their order, which a real crystal may have lost at 300 K. Another order, even of nearly the same energy, can halve or double a heavy mass.", "Values are capped at 50 mₑ. A heavier mass is only rough, and the interpolation's noise can make it far too light.", "These masses can depend strongly on the U, and with the same U two codes differed by a quarter in one of our tests. Real carriers in such a crystal may hop as small polarons, which are left out.", "Coordinates of k are in the reciprocal axes of the conventional cell.", "The remaining notes are on the crystal's structure and ground state.", "In our tests on oxides, the gap in r²SCAN with a U missed measured ones by 0.5 eV on average, and was about as often too wide as too narrow.", "r²SCAN+U can choose the wrong magnetic order, or give one to a crystal that really has none."], "caution": "Some of these results are doubtful; see the notes after them.", "structure": {"cell": {"a": 7.598, "b": 7.594, "c": 7.279, "beta": 121.05}, "sites": [["Fe", "4a", 0, 0, 0], ["Fe", "4c", 0.25, 0.25, 0], ["P", "4e", 0, 0.3753, 0.25], ["O", "4e", 0, 0.8872, 0.25], ["O", "8f", 0.0379, 0.2571, 0.1031], ["O", "8f", 0.1878, 0.4951, 0.3738]], "relaxed_in": "r²SCAN+U (U = 2.5 eV on Fe)", "starting_structure": "a measured one from the Crystallography Open Database"}, "values": {"electron_mass_mₑ": 1.3, "electron_masses_by_direction_mₑ": {"along b": 0.87, "along a": 0.89, "normal to the ab plane": 26}, "electron_density_of_states_mass_mₑ": 2.5, "effective_density_of_conduction_states_at_300_K_per_cm3": 9.8e+19, "conduction_bottom_at": "zone-boundary point k = (0.5, 0.5, −0.5)", "distance_to_the_next_conduction_band_of_its_spin_eV": 0.91, "hole_mass_mₑ": 1.5, "hole_masses_by_direction_mₑ": {"along a": 1.0, "along b": 1.0, "normal to the ab plane": "over 50"}, "hole_density_of_states_mass_mₑ": 4.3, "effective_density_of_valence_states_at_300_K_per_cm3": 2.2e+20, "valence_top_at": "zone-boundary point k = (1, 0, −0.5)", "distance_to_the_next_valence_band_of_its_spin_eV": 1.26}, "ground_state": {"method": "r²SCAN+U", "program": "dft", "energy_above_hull_meV_per_atom": 2, "magnetic_order": "antiferromagnetic"}, "notes_on_the_results": {"notes": ["Holes, whose edge lies at the zone-boundary point k = (1, 0, −0.5): 1.01 mₑ along a, 1.04 along b and 150 normal to the ab plane, with a harmonic mean of 1.53. Their density-of-states mass, with all bands and valleys, is 4.30 mₑ. At the edge's own wavevector, the next band of its spin lies 1.64 eV lower. Among the states within 0.1 eV of the edge, that vertical distance falls to about 1.26 eV.", "The gap of these bands, 0.45 eV, is well under HSE06's, 0.82, but HSE06 can overstate the gaps of such compounds, so either may be the nearer.", "The real crystal may be a metal, without these band edges."]}, "run_times": {"this_property": ["r²SCAN+U single point with band energies, 5 runs (16 atoms, 200 k-points, spin-polarised): from 78 s (bands at 148 k-points) to 2.7 min (bands at 302 k-points) on 16 vCPUs, summing to 8.2 min.", "BoltzTraP2, band interpolation and Boltzmann transport (16 atoms, 4 bands, 679 irreducible k-points): 8 s on 4 vCPUs (Intel Xeon).", "Together these used 2.2 vCPU-hours."]}}